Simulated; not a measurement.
{"formula": "C4H9NaO7", "space_group": "P-1", "property": "Seebeck coefficient against doping and temperature", "of": {"carriers": "holes"}, "method": {"name": "Boltzmann equation at a constant relaxation time, on r²SCAN's bands with spin–orbit coupling and without rVV10", "program": "The DFT code and BoltzTraP2 26.3.1", "known_error": "In our only tests with gaps over 1 eV in r²SCAN, on three oxides and TiCoSb, whose gaps reach 2.2 eV, it fell short of all 14 measured coefficients, typically by a third. Our checks add no k-points between the lines that a note describes, so a value can occasionally be off by several times what they show, above all where many bands cross near an edge, as in a supercell."}, "notes": ["Each mass is that of one parabolic band with as many holes and the same conductivity or Seebeck coefficient.", "The values without an axis are for grains of all orientations side by side. In so low a symmetry the axes are the conductivity's principal ones, which are found anew at each doping and temperature.", "While one sign of carrier conducts, the coefficient depends on how the relaxation time changes with energy, and not on its length. The second set of values has scattering in proportion to the density of states, which in doped crystals missed measurements by more, nearly always falling short, and sometimes had the wrong sign.", "Doping only moves the Fermi level in the static crystal's bands, which is crude at 10²¹ per cm³. Phonon drag and polarons are left out, and whether the crystal can be so doped or so heated isn't calculated.", "The remaining notes are on the crystal's structure and ground state.", "The gap in r²SCAN+rVV10 is typically 20 to 30% too narrow, by our tests."], "caution": "Some of these results are doubtful; see the notes after them.", "values": {"net_doping_per_cm3": [1e+18, 1e+19, 1e+20, 1e+21], "seebeck_coefficient_microvolt_per_K": {"300 K": [795, 596, 397, 193], "600 K": [854, 655, 457, 260], "900 K": [912, 714, 516, 320]}, "seebeck_coefficient_with_scattering_by_density_of_states_microvolt_per_K": {"300 K": [804, 605, 406, 204], "600 K": [881, 682, 484, 288], "900 K": [935, 736, 538, 342]}, "seebeck_coefficient_by_axis_microvolt_per_K": {"best conducting": {"300 K": [795, 597, 398, 193], "600 K": [846, 648, 450, 252], "900 K": [893, 695, 497, 300]}, "second": {"300 K": [793, 595, 396, 192], "600 K": [866, 667, 469, 274], "900 K": [943, 745, 547, 353]}, "third": {"300 K": [794, 595, 397, 193], "600 K": [866, 668, 470, 274], "900 K": [935, 736, 538, 343]}}, "conductivity_over_relaxation_time_1e18_per_ohm_m_s": {"300 K": [0.00046, 0.0046, 0.046, 0.42], "600 K": [0.00028, 0.0028, 0.028, 0.26], "900 K": [0.00024, 0.0024, 0.024, 0.23]}, "conductivity_over_relaxation_time_by_axis_1e18_per_ohm_m_s": {"best conducting": {"300 K": [0.00088, 0.0088, 0.087, 0.8], "600 K": [0.00052, 0.0052, 0.052, 0.48], "900 K": [0.00042, 0.0042, 0.041, 0.4]}, "second": {"300 K": [0.00027, 0.0027, 0.026, 0.24], "600 K": [0.00016, 0.0016, 0.016, 0.15], "900 K": [0.00015, 0.0015, 0.015, 0.15]}, "third": {"300 K": [0.00025, 0.0025, 0.024, 0.22], "600 K": [0.00015, 0.0015, 0.015, 0.14], "900 K": [0.00014, 0.0014, 0.014, 0.14]}}, "fermi_level_below_the_valence_band_top_eV": {"300 K": [-0.21, -0.15, -0.09, -0.03], "600 K": [-0.45, -0.33, -0.21, -0.09], "900 K": [-0.7, -0.52, -0.34, -0.16]}, "conductivity_mass_in_electron_masses": {"300 K": [61, 61, 61, 67], "600 K": [100, 100, 100, 110], "900 K": [120, 120, 120, 120]}, "seebeck_mass_in_electron_masses": {"300 K": [10, 10, 10, 9.0], "600 K": [8.1, 8.1, 8.1, 7.9], "900 K": [8.5, 8.5, 8.5, 8.6]}, "highest_power_factor_over_relaxation_time_1e10_W_per_m_K2_s": {"300 K": 1.6, "600 K": 1.8, "900 K": 2.4}, "doping_at_that_power_factor_per_cm3": {"300 K": 9e+20, "600 K": 1e+21, "900 K": 1e+21}, "seebeck_coefficient_at_that_power_factor_microvolt_per_K": {"300 K": 200, "600 K": 260, "900 K": 320}, "gap_of_these_bands_eV": 3.37}, "structure": {"cell": {"a": 5.858, "b": 6.078, "c": 11.143, "alpha": 103.76, "beta": 91.23, "gamma": 99.19}, "sites": [["Na", "2i", 0.2465, 0.4596, 0.0691], ["H", "2i", 0.0928, 0.2479, 0.4947], ["H", "2i", 0.1761, 0.1637, 0.2309], ["H", "2i", 0.1832, 0.8993, 0.0473], ["H", "2i", 0.1801, 0.7894, 0.906], ["H", "2i", 0.2408, 0.3621, 0.8272], ["H", "2i", 0.3644, 0.1642, 0.8366], ["H", "2i", 0.4231, 0.6904, 0.3574], ["H", "2i", 0.432, 0.1593, 0.199], ["H", "2i", 0.4809, 0.2266, 0.4306], ["C", "2i", 0.0571, 0.6888, 0.3503], ["C", "2i", 0.1897, 0.8077, 0.6485], ["C", "2i", 0.2837, 0.7165, 0.4193], ["C", "2i", 0.3385, 0.7643, 0.5413], ["O", "2i", 0.0271, 0.2029, 0.3693], ["O", "2i", 0.0485, 0.6382, 0.2364], ["O", "2i", 0.131, 0.2847, 0.5908], ["O", "2i", 0.1421, 0.7533, 0.9843], ["O", "2i", 0.2781, 0.1572, 0.1621], ["O", "2i", 0.2881, 0.8525, 0.7548], ["O", "2i", 0.3773, 0.3293, 0.8676]], "relaxed_in": "r²SCAN+rVV10", "starting_structure": "a measured one from the Crystallography Open Database"}, "ground_state": {"method": "r²SCAN+rVV10", "program": "dft", "energy_above_hull_meV_per_atom": 103, "magnetic_order": "none"}, "notes_on_the_results": {"notes": ["The holes are so heavy that they may hop rather than move in bands, which the calculation assumes.", "The bands have a gap of 3.37 eV, against a gap of 3.37 eV without spin–orbit coupling.", "Within 0.3 eV of their top, the valence bands have maxima at the zone-boundary point k = (0, 0.5, −0.5) (one valley), at the zone-boundary point k = (0.5, 0, −0.5) (one valley, 0.02 eV lower), at the zone-boundary point k = (0.5, 0, 0) (one valley, 0.13 eV lower), at the zone-boundary point k = (0.5, −0.5, 0) (one valley, 0.17 eV lower) and further off at other points. Here k is in the reciprocal axes of the conventional cell. Valleys with a barrier of under 15 meV between them count as one. Where two bands cross, the interpolation can make the crossing look like a valley.", "The sums count the calculated bands' states within 1.2 eV of the band edges, with BoltzTraP2's limit on the Fermi function's argument (fd._FD_XMAX) set to 60. For the second set, our script finds the mean squared velocity at each energy in bins of 0.005 meV, on up to eight randomly shifted k-meshes.", "BoltzTraP2 interpolated the bands from 314 k-points that symmetry leaves distinct, and misses further points near the edges by about 1 meV. The crystal's lattice planes lie up to 10.8 Å apart, so each k-point near a band edge was put on a line of 12 across the zone, at right angles to those planes. As a check, the sums were repeated with lines of half as many, and with a Fourier series that is smoother from one line to the next, each time with other random shifts. That changes the given tables of Seebeck coefficients and conductivities by 4% or less, with a coefficient's size taken as at least 86 μV/K and at most 500.", "The highest power factor is sought among the dopings of 10¹⁷ to 10²¹ per cm³ that give the coefficient the carriers' own sign, and leave the Fermi level within 0.5 eV of the gap. At 600 and 900 K it is still rising at one of those limits."]}, "run_times": {"this_property": ["r²SCAN single point, 2 runs (42 atoms): 7 s (30 k-points) and 15 s (108 k-points) on 16 vCPUs (AMD EPYC).", "r²SCAN single point with band energies, 2 runs (42 atoms, 30 k-points): 12 s (bands at 66 k-points) and 13 s (bands at 108 k-points) on 16 vCPUs (AMD EPYC).", "r²SCAN+SOC single point with band energies, 2 runs (42 atoms, 30 k-points): 31 s (bands at 55 k-points) and 37 s (bands at 68 k-points) on 16 vCPUs (AMD EPYC).", "r²SCAN+SOC single point with band energies (42 atoms, 30 k-points, bands at 233 k-points): 5.0 min on 16 vCPUs (Intel Xeon).", "BoltzTraP2, band interpolation and Boltzmann transport, 3 runs (42 atoms, 19 bands): from 26 s (158 irreducible k-points) to 30 s (314 irreducible k-points) on 4 vCPUs (AMD EPYC), summing to 85 s.", "BoltzTraP2, band interpolation and search for valleys (42 atoms, 19 bands, 87 irreducible k-points): 2 s on 4 vCPUs (AMD EPYC).", "Together these used 1.9 vCPU-hours."]}}